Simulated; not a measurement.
{"formula": "Sr7CaPd2O12", "space_group": "R32", "property": "large polarons", "method": {"name": "r²SCAN, by Fröhlich's model and Feynman's solution of it, from the band masses, the Born charges and the vibrations at Γ", "program": "dft", "known_error": "In our tests on six simple semiconductors and halides, the electrons' coupling lay within 20% of the value that follows from measurements in five (listed by Devreese, arXiv:cond-mat/0004497) and was half of it in CuCl (whose measured phonon we took from memory), and holes, edges of d or f bands and compounds of Pb, Bi or Po weren't tested."}, "notes": ["Masses are in electron masses, at the polar phonons' energy from each band edge, and α is the Fröhlich coupling. The model leaves out short-range forces, which can trap a carrier whatever its α.", "Here k is in the reciprocal vectors of the cell that is given.", "The remaining notes are on the crystal's structure and ground state.", "In our tests on compounds of Rh, Ir, Pd, Pt or Au with oxygen or a halogen, the gap in r²SCAN was typically 30 to 50% narrower than HSE06's, which may itself be too wide."], "values": {"electron_frohlich_coupling": 4.73, "electron_polaron_binding_meV": 255, "electron_polaron_mass_m_e": null, "hole_frohlich_coupling": 3.44, "hole_polaron_binding_meV": 179, "hole_polaron_mass_m_e": 4.1, "mean_longitudinal_polar_phonon_meV": 50}, "structure": {"cell": {"a": 9.721, "c": 11.686}, "sites": [["Sr", "3a", 0, 0, 0], ["Sr", "9d", 0.3686, 0, 0], ["Sr", "9e", 0.6336, 0, 0.5], ["Ca", "3b", 0, 0, 0.5], ["Pd", "6c", 0, 0, 0.2536], ["O", "18f", 0.0255, 0.1833, 0.1518], ["O", "18f", 0.0254, 0.8445, 0.643]], "relaxed_in": "r²SCAN", "starting_structure": "a guess, made by putting other elements into another crystal's structure, and relaxing or resizing it with learned potentials"}, "ground_state": {"method": "r²SCAN", "program": "dft", "energy_above_hull_meV_per_atom": 0, "magnetic_order": "none"}, "notes_on_the_results": {"notes": ["ε∞ is 4.52 and ε₀ is 13.8, and 1/ε∞ − 1/ε₀, as a mean over directions, is 0.149. The longitudinal polar modes that screen most lie between 27 and 72 meV.", "Electrons, at Γ: the conductivity mass is 4.0, and α uses ⟨√m⟩² = 3.6, over 2 bands. Summed over the polar modes, α is 4.73, and with a mean phonon of 50 meV the length √(ħ/2mω) is 4.6 Å. The polaron is bound by 255 meV, and its mass is 20. With the band's anisotropy, the coupling adds to the polaron's mass, to first order, as α = 5.87 would in a round band. The bands' mixing, which is left out, would make the polaron heavier. By direction and band, the masses run from about 1.8 to 16 or more, so one mass stands for them only roughly. The polaron's mass counts as no value, since at so strong a coupling it rises steeply with any error in α, and the carrier may trap itself. Many carriers would lie further from the edge than the band was followed, so the conductivity mass and the polaron's mass are rough.", "Holes, at Γ: the conductivity mass is 1.9, and α uses ⟨√m⟩² = 1.8. Summed over the polar modes, α is 3.44, and with a mean phonon of 50 meV the length √(ħ/2mω) is 6.5 Å. The polaron is bound by 179 meV, and its mass is 4.1. Another valley at a point near k = (0.5, 0.5, 0), 0.14 eV further from the gap, is left out.", "Each band within 0.12 eV of an edge is calculated out to 0.4 Å⁻¹ from it, and interpolated smoothly between the calculated directions. The conductivity mass is from the carriers' mean squared speed in those bands, by Boltzmann's weights. Their kT is set to two fifths of the phonons' energy, so that a parabolic band's current would be carried at that energy.", "For the coupling and the range of masses, a band is taken as a parabola in each direction, which understates α and the polaron's mass where it flattens further out. Where it doesn't reach the phonons' energy, the parabola is fitted where it comes nearest to that, and is rough. In the coupling, a split-off band counts by its Boltzmann factor at 300 K, or is left out if it's over 0.04 eV away and flat in some direction. A polaron's mass is the conductivity mass times the factor that Feynman's whole solution gives for the ellipsoid that best fits its band."]}, "run_times": {"this_property": ["r²SCAN DFPT Γ-point phonons, permittivity and Born charges with their ground state (22 atoms, 54 k-points, further k-points of its own for the field's response): 92 s on 16 vCPUs (AMD EPYC).", "r²SCAN single point with band energies (22 atoms, 32 k-points, bands at 56 k-points): 17 s on 16 vCPUs (AMD EPYC).", "r²SCAN single point with band energies, 5 runs (22 atoms, 32 k-points): from 19 s (bands at 12 k-points) to 31 s (bands at 25 k-points) on 4 vCPUs (AMD EPYC), summing to 2.0 min.", "Together these used 37 vCPU-minutes."]}}